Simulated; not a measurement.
{"formula": "Y2Fe14B", "space_group": "P4_2/mnm", "property": "relaxed structure and ground state", "method": {"name": "PBEsol", "program": "dft", "in_general": "The crystal is relaxed with density functional theory in a plane-wave PAW code, using PBEsol, a GGA functional, with spin. DFT starts from a learned potential's guess (PET-MAD or PET-OMat) where that lies near the starting structure, and from the starting structure too where the guess goes far. A few collinear magnetic orders are tried wherever a moment survives, and the relaxation keeps the starting symmetry unless such an order lowers it. All this is at 0 K, for perfectly ordered crystals, without zero-point energy, spin–orbit coupling, a Hubbard U or long-range dispersion forces."}, "structure": {"cell": {"a": 8.488, "c": 11.704}, "sites": [["Y", "4f", 0.1439, 0.1439, 0], ["Y", "4g", 0.2691, 0.7309, 0], ["Fe", "4c", 0, 0.5, 0], ["Fe", "4e", 0, 0, 0.3849], ["Fe", "8j", 0.1833, 0.1833, 0.2541], ["Fe", "8j", 0.4024, 0.4024, 0.2966], ["Fe", "16k", 0.0372, 0.6424, 0.1742], ["Fe", "16k", 0.0659, 0.7219, 0.373], ["B", "4f", 0.3749, 0.3749, 0]], "relaxed_in": "PBEsol", "starting_structure": "a measured one from the Crystallography Open Database", "before_relaxation": {"space_group": "P4_2/mnm", "cell": {"a": 8.758, "c": 12.005}, "sites": [["Y", "4f", 0.143, 0.143, 0], ["Y", "4g", 0.27, 0.73, 0], ["Fe", "4c", 0, 0.5, 0], ["Fe", "4e", 0, 0, 0.385], ["Fe", "8j", 0.182, 0.182, 0.254], ["Fe", "8j", 0.402, 0.402, 0.295], ["Fe", "16k", 0.037, 0.64, 0.176], ["Fe", "16k", 0.067, 0.724, 0.372], ["B", "4f", 0.377, 0.377, 0]]}}, "values": {"volume_Å3_per_atom": 12.4, "density_g_per_cm3": 7.64, "formation_energy_eV_per_atom": -0.074, "band_gap_eV": 0.0, "magnetic_order": "ferromagnetic", "net_spin_moment_μB_per_formula_unit": 25.52, "largest_atomic_spin_moment_μB": 2.53}, "measured": ["Measured at an unlisted temperature: a = 8.758 Å and c = 12.005 Å (Journal of the Less Common Metals, 1987; COD 1008997). The relaxed volume is 8.4% smaller. In the measured cell, the relaxed fractional coordinates put every atom within 0.03 Å of its measured place."], "notes_on_the_results": {"notes": ["Relaxed Y₂Fe₁₄B: space group P4_2/mnm, 68 atoms in the primitive cell, 12.40 Å³ per atom, 7.64 g/cm³", "Neighbours: Y1 has 1 B at 2.77 Å, 16 Fe at 2.95 to 3.26 Å and 3 Y (1 at 3.46 and 2 at 3.66 Å). Y2 has 16 Fe at 2.93 to 3.15 Å, 2 B at 3.15 Å and 2 Y at 3.66 Å. Fe1 has 8 Fe (4 at 2.39 and 4 at 2.46 Å) and 4 Y (2 at 3.01 and 2 at 3.26 Å). Fe2 has 2 B at 2.02 Å (96° apart), 9 Fe (6 at 2.43, 2 at 2.68 and 1 at 2.69 Å) and 2 Y at 3.08 Å. Fe3 has 12 Fe at 2.54 to 2.68 Å and 2 Y at 2.93 and 3.01 Å. Fe4 has 9 Fe at 2.29 to 2.68 Å and 3 Y (1 at 3.15 and 2 at 3.17 Å). Fe5 has 10 Fe at 2.29 to 2.56 Å and 2 Y at 2.93 and 3.13 Å [icosahedron]. Fe6 has 1 B at 2.04 Å, 9 Fe at 2.36 to 2.66 Å and 2 Y at 2.95 Å. B has 6 Fe (2 at 2.02 and 4 at 2.04 Å) and 3 Y (1 at 2.77 and 2 at 3.15 Å).", "Formation energy: −0.074 eV per atom, from hcp Y (space group P6_3/mmc), hcp Fe (space group P6_3/mmc, antiferromagnetic in PBEsol, unlike the real metal; PBEsol puts this form 37 meV per atom lower than bcc Fe) and α-rhombohedral B (space group R-3m).", "Magnetism: ferromagnetic, with a net moment of 25.52 μB per formula unit (μ₀M = 1.411 T). The moments within atomic spheres, whose radii are about 0.4 of each atom's shortest bond and so grow with it, are Y1 −0.14, Y2 −0.16, Fe1 1.81, Fe2 1.60, Fe3 2.53, Fe4 1.62, Fe5 1.84, Fe6 1.79, B −0.12 μB.", "This is the lowest state found from 32 collinear starts. On the structure relaxed from parallel spins, rougher runs with fewer k-points give the states these energies in meV per Fe, by the share of pairs that are opposed: parallel, 0; none of Fe4–Fe5 at 2.29 Å, half of Fe1–Fe5 at 2.39 Å, none of Fe2–Fe4 at 2.43 Å and all of Fe1–Fe1 at 5.85 Å, +17.1; none of Fe4–Fe5 at 2.29 Å, half of Fe1–Fe5 at 2.39 Å, none of Fe2–Fe4 at 2.43 Å and none of Fe1–Fe1 at 5.85 Å, +18.3; all of Fe4–Fe5 at 2.29 Å, none of Fe1–Fe5 at 2.39 Å, none of Fe2–Fe4 at 2.43 Å and all of Fe1–Fe1 at 5.85 Å, +30. With each relaxed and with the full k-points, the best other state (none of Fe4–Fe5 at 2.29 Å, none of Fe1–Fe5 at 2.39 Å, all of Fe2–Fe4 at 2.43 Å and all of Fe1–Fe1 at 5.85 Å) lies 12.2 meV per Fe higher. The list leaves out further states, from +33 up.", "Band gap (PBEsol): none, so it is a metal. The density of states at the Fermi level, averaged over about 0.1 eV, is 1.24 per eV per atom. Its spin polarisation is 3%, in favour of the majority spin."]}, "run_times": {"this_calculation": ["The learned potential PET-OMat, first guess at the structure, which DFT may not use (68 atoms): 11 s on 4 vCPUs (AMD EPYC).", "PBEsol single point, 15 runs (68 atoms): from 15 s (36 k-points, light settings) to 7.0 min (108 k-points, spin-polarised) on 16 vCPUs, summing to 29 min.", "PBEsol relaxation, 6 runs (68 atoms, 54 k-points): from 86 s (7 steps) to 9.3 min (spin-polarised, 8 steps) on 16 vCPUs, summing to 26 min.", "PBEsol single point, with its SCF unconverged, 12 runs (spin-polarised, light settings): from 6.6 min (68 atoms, 36 k-points) to 3.2 h (136 atoms, 18 k-points) on 16 vCPUs, summing to 5.5 h.", "PBEsol single point, 19 runs (spin-polarised, light settings): from 2.8 min (68 atoms, 36 k-points) to 6.9 h (136 atoms, 18 k-points) on 32 vCPUs, summing to 12 h.", "PBEsol single point, 6 runs (68 atoms, 36 k-points, spin-polarised, light settings): 3.4 to 11 min each on 16 vCPUs, summing to 39 min.", "PBEsol single point with band energies (68 atoms, 96 k-points, bands at 39 k-points, spin-polarised): 6.9 min on 16 vCPUs (Intel Xeon).", "Together these used 493 vCPU-hours."]}}